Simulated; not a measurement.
{"formula": "Ba3TiO5", "space_group": "I4/mcm", "property": "phonon spectrum", "method": {"name": "harmonic phonons by finite displacements in r²SCAN", "program": "Our DFT code for the forces and phonopy 4.13 for the interpolation, with our own scripts for the force constants and sums", "known_error": "In our tests of r²SCAN, 11 of 136 crystals with a measured structure had an imaginary mode, and in 7 crystals whose lowest mode was at 20i to 73i cm⁻¹, VASP's lay within 9 cm⁻¹ of it."}, "notes": ["The force constants are from frozen waves at 4 distinct wavevectors, on a superlattice that is at least 14 Å across.", "The LO–TO splitting is from Born charges and ε∞ found by perturbation theory in our DFT code with r²SCAN.", "The optical frequencies at Γ are without the shift of the longitudinal modes.", "The zone's boundary is listed only where a wave doubles the cell.", "The dispersion's lines are in the reciprocal axes of the conventional cell, and run from Γ up to the wave that doubles the primitive cell. A point with * is interpolated, which is least sure for the lowest branches, and can make a real mode imaginary. At ζ = 0 the longitudinal modes have their shift for that direction.", "A negative frequency is an imaginary one.", "Wavevectors q are in the reciprocal axes of the conventional cell.", "The remaining notes are on the crystal's structure and ground state.", "In a wide-gap oxide of Ti, V, Nb, Ta, Mo or W, the gap in r²SCAN is typically 0 to 15% below the measured edge of absorption, by our tests."], "caution": "Some of these results are doubtful; see the notes after them.", "structure": {"cell": {"a": 7.31, "c": 11.895}, "sites": [["Ba", "4a", 0, 0, 0.25], ["Ba", "8h", 0.1799, 0.6799, 0], ["Ti", "4b", 0, 0.5, 0.25], ["O", "4c", 0, 0, 0], ["O", "16l", 0.1391, 0.6391, 0.3427]], "relaxed_in": "r²SCAN", "starting_structure": "a calculated one from the Materials Project"}, "values": {"has_imaginary_modes": true, "most_imaginary_frequency_cm-1": -94, "most_imaginary_at": "q = (0, 0, 1)", "highest_frequency_cm-1": 799, "optical_frequencies_at_gamma_cm-1": [-62, 32, 62, 64, 64, 71, 71, 85, 85, 91, 95, 95, 99, 106, 106, 114, 114, 124, 133, 133, 133, 133, 150, 158, 162, 172, 172, 182, 199, 234, 234, 257, 268, 280, 280, 321, 321, 328, 340, 349, 380, 380, 380, 707, 711, 712, 712, 713, 713, 769, 771], "highest_longitudinal_frequency_at_gamma_cm-1": 798, "frequencies_at_zone_boundary_cm-1": {"q = (0, 0, 1)": [-94, 47, 52, 52, 62, 66, 66, 70, 70, 73, 91, 91, 97, 100, 100, 106, 110, 110, 112, 119, 132, 132, 135, 135, 141, 154, 176, 176, 189, 210, 211, 229, 229, 232, 252, 283, 313, 313, 316, 318, 318, 321, 340, 340, 351, 360, 695, 695, 710, 738, 738, 772, 781, 799], "q = (1/2, 1/2, 0)": [-59, 28, 48, 56, 65, 68, 70, 71, 77, 81, 85, 88, 88, 96, 103, 107, 108, 110, 111, 118, 123, 128, 128, 132, 161, 173, 176, 177, 180, 182, 197, 206, 229, 247, 261, 281, 281, 283, 314, 317, 333, 338, 343, 347, 356, 401, 694, 709, 714, 722, 735, 758, 771, 783], "q = (1/2, 0, 1/2)": [27, 27, 51, 51, 58, 58, 72, 72, 77, 77, 89, 89, 94, 94, 100, 100, 116, 116, 123, 123, 124, 124, 131, 131, 151, 151, 159, 159, 187, 187, 196, 196, 270, 270, 286, 286, 289, 289, 300, 300, 340, 340, 344, 344, 364, 364, 705, 705, 718, 718, 752, 752, 775, 775]}, "dispersion_cm-1": {"(ζ, 0, 0)": {"ζ = 0": [-62, 0, 0, 0, 32, 62, 64, 64, 71, 73, 85, 85, 91, 95, 97, 99, 106, 106, 114, 123, 124, 133, 133, 133, 150, 158, 162, 172, 172, 182, 184, 199, 234, 257, 268, 274, 280, 321, 321, 328, 330, 340, 349, 380, 380, 385, 707, 711, 712, 713, 713, 769, 771, 778], "ζ = 1/2*": [-65, 46, 51, 52, 63, 69, 73, 74, 78, 81, 82, 91, 94, 95, 99, 100, 105, 115, 120, 121, 128, 131, 132, 133, 140, 144, 162, 166, 183, 190, 198, 201, 261, 284, 284, 284, 287, 288, 293, 313, 342, 343, 345, 345, 359, 365, 700, 711, 712, 723, 749, 753, 771, 778], "ζ = 1": [-94, 47, 52, 52, 62, 66, 66, 70, 70, 73, 91, 91, 97, 100, 100, 106, 110, 110, 112, 119, 132, 132, 135, 135, 141, 154, 176, 176, 189, 210, 211, 229, 229, 232, 252, 283, 313, 313, 316, 318, 318, 321, 340, 340, 351, 360, 695, 695, 710, 738, 738, 772, 781, 799]}, "(ζ, ζ, 0)": {"ζ = 0": [-62, 0, 0, 0, 32, 62, 64, 64, 71, 73, 85, 85, 91, 95, 97, 99, 106, 106, 114, 123, 124, 133, 133, 133, 150, 158, 162, 172, 172, 182, 184, 199, 234, 257, 268, 274, 280, 321, 321, 328, 330, 340, 349, 380, 380, 385, 707, 711, 712, 713, 713, 769, 771, 778], "ζ = 1/4*": [-57, 39, 43, 46, 58, 63, 66, 68, 71, 77, 86, 86, 94, 98, 99, 99, 112, 114, 114, 117, 125, 126, 127, 131, 145, 167, 174, 176, 177, 185, 191, 198, 219, 265, 272, 278, 284, 301, 313, 313, 339, 339, 340, 361, 377, 393, 701, 710, 713, 717, 722, 763, 771, 781], "ζ = 1/2": [-59, 28, 48, 56, 65, 68, 70, 71, 77, 81, 85, 88, 88, 96, 103, 107, 108, 110, 111, 118, 123, 128, 128, 132, 161, 173, 176, 177, 180, 182, 197, 206, 229, 247, 261, 281, 281, 283, 314, 317, 333, 338, 343, 347, 356, 401, 694, 709, 714, 722, 735, 758, 771, 783]}, "(0, 0, ζ)": {"ζ = 0": [0, 0, 0, 32, 62, 64, 64, 65, 71, 71, 85, 85, 91, 95, 95, 99, 106, 106, 114, 114, 124, 133, 133, 133, 133, 150, 159, 172, 172, 182, 199, 234, 234, 257, 268, 276, 280, 280, 321, 321, 331, 340, 349, 380, 380, 380, 711, 712, 712, 713, 713, 769, 771, 798], "ζ = 1/2*": [16, 37, 37, 43, 59, 62, 67, 67, 69, 69, 84, 86, 86, 96, 96, 98, 109, 112, 118, 118, 126, 126, 137, 137, 138, 142, 175, 175, 179, 196, 197, 231, 231, 254, 258, 274, 290, 290, 321, 321, 326, 329, 355, 365, 365, 366, 699, 699, 711, 730, 730, 771, 776, 798], "ζ = 1": [-94, 47, 52, 52, 62, 66, 66, 70, 70, 73, 91, 91, 97, 100, 100, 106, 110, 110, 112, 119, 132, 132, 135, 135, 141, 154, 176, 176, 189, 210, 211, 229, 229, 232, 252, 283, 313, 313, 316, 318, 318, 321, 340, 340, 351, 360, 695, 695, 710, 738, 738, 772, 781, 799]}}, "density_of_states": {"bin_width_cm-1": 40, "percent_of_modes": [2, 15, 18, 12, 9, 3, 5, 8, 8, 3, 0, 0, 0, 0, 0, 0, 0, 6, 4, 5], "percent_imaginary": 1.6}, "mean_frequency_cm-1": null, "zero_point_energy_meV_per_atom": null, "vibrational_entropy_J_per_K_mol_atoms": null, "isochoric_heat_capacity_J_per_K_mol_atoms": null}, "ground_state": {"method": "r²SCAN", "program": "our DFT code", "energy_above_hull_meV_per_atom": 0, "magnetic_order": "none"}, "notes_on_the_results": {"notes": ["There are imaginary modes at 3 of the 4 wavevectors that were calculated. The lowest calculated mode is 94i cm⁻¹ at the zone-boundary point q = (0, 0, 1). It has 89% of its kinetic energy on O and 11% on Ba. O moves furthest. So the crystal would distort at 0 K, unless zero-point motion prevents it. Heat can make such a structure stable, which harmonic phonons can't show.", "The sums over the modes don't count as values, since they need every mode to be real. With every imaginary mode, which is 1.6% of all, taken as a real one of the same size, the sums over the zone give a mean frequency of 256 cm⁻¹, a zero-point energy of 47.6 meV per atom, and at 298 K an entropy of 30.7 and a heat capacity of 21.2 J/(K·mol of atoms). The lowest gap in the spectrum runs from 401 to 694 cm⁻¹."]}, "run_times": {"this_property": ["Our DFT code, r²SCAN single point (18 atoms, 4×4×4 k-mesh): 15 s on 4 vCPUs (AMD EPYC).", "Our DFT code, r²SCAN single point, 41 runs: from 12 s (18 atoms, 4×4×4 k-mesh) to 38 s (36 atoms, 32 k-points) on 16 vCPUs (AMD EPYC), summing to 17 min.", "Our DFT code, r²SCAN DFPT permittivity and Born charges with their ground state (18 atoms, 32 k-points, further k-points of its own for the field's response): 13 s on 16 vCPUs (AMD EPYC).", "phonopy, phonon spectrum and thermal properties from given force constants (18 atoms): 7 s on 4 vCPUs (Intel Xeon).", "phonopy, phonon density of states from given force constants (18 atoms): 3 s on 4 vCPUs (Intel Xeon).", "phonopy, phonon dispersion from given force constants (18 atoms): 1 s on 4 vCPUs (Intel Xeon).", "Together these used 4.5 vCPU-hours."]}}